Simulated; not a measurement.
{"formula": "TlSr2YBr8", "space_group": "P2/m", "property": "spin–orbit splittings at the band edges", "method": {"name": "r²SCAN with spin–orbit coupling", "program": "dft", "known_error": "In our tests on 11 semiconductors with no atom heavier than tellurium, r²SCAN's split-off energies were typically 5% under the measured ones (in Carrier and Wei, arXiv:cond-mat/0403409), while its gaps are usually too narrow, and its spin splittings have had only one test against measurement (Sakano et al., arXiv:1205.3005)."}, "notes": ["The bands, and so the gap, were made self-consistent with spin–orbit coupling, with no atom moved.", "The crystal has an inversion, which with time reversal keeps every level twofold, so no band's spins are split.", "Coordinates of k are in the reciprocal axes of the conventional cell.", "The remaining notes are on the crystal's structure and ground state.", "The gap of a halide in r²SCAN+rVV10 is typically 25 to 35% too narrow, by our tests."], "values": {"r²SCAN_gap_without_the_coupling_eV": 3.74, "r²SCAN_gap_with_the_coupling_eV": 3.69, "valence_top_at": "zone-boundary point k = (0.5, 0.5, 0)", "conduction_bottom_at": "zone-boundary point k = (0.5, 0.5, 0.5)", "valence_spin_splitting_meV": 0, "valence_spin_splitting_coefficient_α_eV_Å": 0, "conduction_spin_splitting_meV": 0, "conduction_spin_splitting_coefficient_α_eV_Å": 0}, "structure": {"cell": {"a": 6.729, "b": 9.267, "c": 7.033, "beta": 89.89}, "sites": [["Tl", "1a", 0, 0, 0], ["Sr", "2l", 0.5, 0.2494, 0.5], ["Y", "1b", 0, 0.5, 0], ["Br", "2m", 0.252, 0, 0.6231], ["Br", "2n", 0.2391, 0.5, 0.6641], ["Br", "4o", 0.2446, 0.2858, 0.1456]], "relaxed_in": "r²SCAN+rVV10", "starting_structure": "a calculated one from the Alexandria database"}, "ground_state": {"method": "r²SCAN+rVV10", "program": "dft", "energy_above_hull_meV_per_atom": 71, "magnetic_order": "none"}, "notes_on_the_results": {"notes": ["Without the coupling, the conduction edge at the zone-boundary point k = (0, 0.5, 0.5) has three levels within 156 meV. With it, the second pair of levels there lies 56 meV higher than the first, and the third 122 meV higher. The closest fit to one threefold level has a split-off energy of under 1 meV. That doesn't count as a value, since the fit misses one of the levels by 27 meV.", "Without the coupling, the valence edge isn't a threefold level that lies clear of the other bands, so it gets no split-off energy."]}, "run_times": {"this_property": ["r²SCAN single point, 2 runs (12 atoms): 16 s (24 k-points) and 35 s (96 k-points) on 4 vCPUs (Intel Xeon).", "r²SCAN single point with band energies (12 atoms, 24 k-points, bands at 66 k-points): 8 s on 16 vCPUs (AMD EPYC).", "r²SCAN single point with band energies (12 atoms, 24 k-points, bands at 19 k-points): 19 s on 4 vCPUs (Intel Xeon).", "r²SCAN+SOC single point with band energies (12 atoms, 24 k-points, with a search for the band edges over many further k-points): 32 s on 16 vCPUs (Intel Xeon).", "Together these used 15 vCPU-minutes."]}}